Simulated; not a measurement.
{"formula": "Tb3Ni13B2", "space_group": "P6/mmm", "property": "altermagnetism and spin splitting", "method": {"name": "r²SCAN", "program": "our DFT code", "known_error": "Its classing of a given order agreed with a second analysis for all 137 antiferromagnets in our tests, so it is as sure as the calculated order and structure."}, "notes": ["The class leaves out the moments of the 4f electrons that are held in the core, and so holds only while those have no order of their own.", "The remaining notes are on the crystal's structure and ground state.", "Tb is calculated as trivalent, with its 4f electrons held in the core, so their moment and levels are left out. Its PAW file is pslibrary's, regenerated with an added f projector that was set by agreement with VASP."], "caution": "The crystal's structure or ground state is in some doubt; see the notes after the results.", "values": {"is_altermagnet_without_4f_moments": false, "largest_spin_moment_within_a_sphere_without_4f_moments_μB": 0.49}, "structure": {"cell": {"a": 4.909, "c": 10.799}, "sites": [["Tb", "1a", 0, 0, 0], ["Tb", "2e", 0, 0, 0.3274], ["Ni", "3g", 0.5, 0, 0.5], ["Ni", "4h", "1/3", "2/3", 0.3198], ["Ni", "6i", 0.5, 0, 0.1338], ["B", "2c", "1/3", "2/3", 0]], "relaxed_in": "r²SCAN", "starting_structure": "a measured one from the Crystallography Open Database"}, "ground_state": {"method": "r²SCAN", "program": "our DFT code", "energy_above_hull_meV_per_atom": 3, "magnetic_order_without_4f_moments": "antiferromagnetic", "kind_of_order_is_decided_in_this_method": false}, "notes_on_the_results": {"notes": ["In the calculated order, spins are parallel out to 6.88 Å, and opposed in all of the Ni2–Ni2 pairs at 6.91 Å and in none of the Ni1–Ni2 pairs at 7.35 Å. An element's sites are numbered as they come in the structure. The real crystal's pattern can be another.", "It isn't an altermagnet, since a translation takes one spin's atoms to the other's, which makes the two spins' bands the same at every k-point. None of the orders that were searched is one.", "The remaining notes are on the crystal's structure and ground state.", "The magnetic order is undecided, since the lowest states are too close to rank with confidence. DFT often gives a metal weak moments, outside its 4f shells, that the real one lacks, so this one's may not be real. In the real crystal, ordered 4f spins can induce such weak moments, and set their order."]}}